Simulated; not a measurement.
{"formula": "Ca5Ga2As6", "space_group": "Pbam", "property": "doping limits", "method": {"name": "r²SCAN supercells of the charged native defects, at one k-point, corrected for their size, and set against HSE06's band edges", "program": "VASP 6.6.1, with our DFT code for the band edges and the permittivity, and pydefect 0.10.1 for the correction", "known_error": "Where two crystals' limits differed by 0.75 eV or more, the one with the lower value had reached the higher measured carrier density in 26 of 26 p-type pairs, mostly against three oxides, and 36 of 47 n-type ones, and in wide gaps the limits can be too hopeful by 0.7 eV or more."}, "notes": ["A limit is the Fermi level at which the first of these native defects costs nothing, and says nothing of whether a dopant dissolves or is shallow."], "caution": "The crystal's structure or ground state is in some doubt; see the notes after the results.", "values": {"host_band_gap_eV": 0.7, "p_type_limit_above_valence_band_eV": -0.77, "n_type_limit_below_conduction_band_eV": -0.34, "growth_for_these_limits": "the best for each doping"}, "structure": {"cell": {"a": 11.38, "b": 13.171, "c": 4.144}, "sites": [["Ca", "2a", 0, 0, 0], ["Ca", "4g", 0.0888, 0.2518, 0], ["Ca", "4g", 0.175, 0.5145, 0], ["Ga", "4h", 0.1723, 0.7121, 0.5], ["As", "4g", 0.1613, 0.8185, 0], ["As", "4h", 0.019, 0.407, 0.5], ["As", "4h", 0.1561, 0.0976, 0.5]], "relaxed_in": "r²SCAN", "starting_structure": "a measured one from the Crystallography Open Database"}, "ground_state": {"method": "r²SCAN", "program": "our DFT code", "energy_above_hull_meV_per_atom": 0, "magnetic_order": "none"}, "notes_on_the_results": {"notes": ["The limits are from vacancies of Ca, Ga and As; the vacancy of a whole As₂ group; interstitial Ca, Ga and As; the antisites Ca on Ga, Ca on As, Ga on Ca, Ga on As, As on Ca and As on Ga. Net charges are in brackets, with any spin. The elements' usual charges are no guide here, so each is taken with its electrons paired at growing charges of both signs, up to one that is too great for it, and beyond 4 only as far as its ions' full charges lead. One that involves only Ca keeps its usual charge, though. Unpaired electrons are tried where one of those states has a level for them. A listed state needn't be the defect's stable one anywhere in the gap, and at a high charge may include carriers that the host traps beside it. A defect that rebuilds its bonds in a way that wasn't calculated may cost less, which would make a limit too hopeful. No group was calculated as an interstitial. The supercell has 78 atoms, and its images lie 11.4 Å apart. There, at one mean-value k-point, away from Γ, VASP relaxed 214 defect structures with PBEsol, and then, with r²SCAN, each defect's best at each charge that it held. A relaxation stops, often at its first step in the second functional, once it is predicted to gain under 4 meV more in the first or 8 meV in the second, and that gain is counted. One that runs out of steps may have up to 50 meV left. The size correction (after Kumagai and Oba) uses a static permittivity of 15.6 to 19.2 by axis, from our DFT code's perturbation theory with r²SCAN. That functional gives this crystal a direct gap of only 0.39 eV, so the permittivity is a rough one, from a coarse k-mesh that avoids the points of high symmetry.", "Aligned by the mean electrostatic potential, HSE06's valence-band top lies 0.17 eV below r²SCAN's, and its conduction-band bottom 0.15 eV above r²SCAN's, whose gap is 0.37 eV with the supercell's settings. The chemical potentials are bounded by the crystal's competing phases, calculated in our DFT code with r²SCAN at 0 K. Any lower form of its own formula is ignored.", "p-type limit: −0.77 eV, counted from the valence-band top into the gap, and so inside the band. Only with the Fermi level there would interstitial Ga (3+) and As on Ca (3+) cost nothing. This is in the growth that favours p-type doping most, with chemical potentials, counted from the elements at 0 K, of −2.45 eV for Ca, −0.85 eV for Ga and −0.13 eV for As, in equilibrium with solid CaAs from the Materials Project.", "In that growth, with the Fermi level at the valence-band top, the formation energies, in the order in which the donors would pin it, are 2.30 eV for interstitial Ga (3+), 2.30 eV for As on Ca (3+), 1.67 eV for As on Ca (2+, spin 1/2), 2.59 eV for interstitial As (3+), 1.88 eV for Ga on Ca (2+, spin 1/2), 1.95 eV for interstitial Ga (2+, spin 1/2), 0.98 eV for the As vacancy (+), 2.21 eV for Ga on As (2+), 4.54 eV for the As₂ vacancy (4+), 2.32 eV for interstitial Ca (2+), 3.74 eV for Ca on As (3+), 1.29 eV for As on Ca (+), 3.96 eV for the As₂ vacancy (3+, spin 1/2), 1.58 eV for Ga on Ca (+), 3.72 eV for Ca on As (2+, spin 1/2), 1.90 eV for Ga on As (+, spin 1/2), 3.80 eV for the As₂ vacancy (2+), 1.99 eV for Ca on Ga (+), 2.09 eV for interstitial Ga (+), 2.19 eV for interstitial As (+), 3.59 eV for the As₂ vacancy (+, spin 1/2) and 3.70 eV for Ca on As (+). Where a defect costs more at a greater charge, by these energies it never takes that charge with the Fermi level in the gap. Interstitial Ga (3+) has 4 As at 2.50 to 2.57 Å, 1 Ga at 2.93 Å and 2 Ca at 3.03 Å.", "n-type limit: −0.34 eV, counted from the conduction-band bottom into the gap, and so inside the band. Only with the Fermi level there would the As vacancy (3−), the Ca vacancy (2−) and the Ga vacancy (3−) cost nothing. This is in the growth that favours n-type doping most, with chemical potentials, counted from the elements at 0 K, of −2.28 eV for Ca, −0.61 eV for Ga and −0.35 eV for As.", "In that growth, with the Fermi level at the conduction-band bottom, the formation energies, in the order in which the acceptors would pin it, are 1.03 eV for the As vacancy (3−), 0.69 eV for the Ca vacancy (2−), 1.03 eV for the Ga vacancy (3−), 2.42 eV for As on Ga (6−), 2.13 eV for As on Ca (5−), 3.41 eV for As on Ga (7−, spin 1/2), 1.59 eV for Ga on Ca (3−), 2.88 eV for Ga on As (5−, spin 1/2), 2.32 eV for Ga on As (4−), 1.77 eV for As on Ca (3−), 2.47 eV for As on Ga (4−), 1.87 eV for Ga on As (3−, spin 1/2), 1.43 eV for the Ga vacancy (2−, spin 1/2), 1.49 eV for As on Ga (2−), 2.32 eV for interstitial As (3−), 0.79 eV for the As vacancy (−), 1.62 eV for Ga on As (2−, spin 1), 2.61 eV for interstitial Ga (3−), 1.83 eV for As on Ca (2−, spin 1/2), 3.70 eV for the As₂ vacancy (4−), 0.97 eV for Ca on Ga (−), 2.12 eV for interstitial As (2−, spin 1/2), 2.48 eV for interstitial Ga (2−, spin 1/2), 3.83 eV for Ca on As (3−), 1.34 eV for Ga on Ca (−), 1.37 eV for Ga on As (−, spin 1/2), 1.41 eV for As on Ga (−, spin 1/2), 1.57 eV for As on Ca (−), 3.28 eV for the As₂ vacancy (2−), 1.83 eV for interstitial As (−), 2.05 eV for the Ga vacancy (−), 2.34 eV for interstitial Ga (−), 3.20 eV for the As₂ vacancy (−, spin 1/2) and 3.76 eV for Ca on As (−). Where a defect costs more at a greater charge, by these energies it never takes that charge with the Fermi level in the gap. Around the As vacancy (3−), its nearest As (at first 2.49 Å away) moves about 0.1 Å inwards, its nearest Ga (at first 2.68 Å away) moves about 0.3 Å inwards, and its 2 nearest Ca (at first 3.02 Å away) move by under 0.05 Å on average.", "The Ga vacancy (+), the As vacancy (3+), the As vacancy (2+), the As₂ vacancy (6+), the As₂ vacancy (5+), interstitial As (2+), Ca on Ga (3+), Ca on Ga (2+), Ca on As (5+), Ca on As (4+), Ga on Ca (3+), Ga on As (4+), Ga on As (3+), As on Ga (2+) and As on Ga (+) are left out, since each doesn't hold that charge here, and takes electrons from the valence band or from distant atoms. Ca on Ga (3−), Ca on Ga (2−) and As on Ga (3−) are left out, since each doesn't hold that charge here, and gives electrons to the conduction band or to distant atoms. Whether a defect holds a charge was tested only in PBEsol or r²SCAN, so a state that is left out might be held with the Fermi level between r²SCAN's band edge and HSE06's. Both limits lie beyond r²SCAN's own band edges, so such a state could pin the Fermi level sooner. A hole or an electron in a wide orbital that is made of a band's own states is taken to move with that band's edge from r²SCAN to HSE06. The formation energies above include that change, which is 0.34 eV for interstitial Ga (3+), 0.34 eV for interstitial As (+), 0.34 eV for Ca on Ga (+), 0.17 eV for Ga on Ca (2+, spin 1/2), 0.34 eV for As on Ca (3+), 0.17 eV for As on Ca (2+, spin 1/2), 0.34 eV for the Ga vacancy (−), 0.17 eV for the Ga vacancy (2−, spin 1/2), 0.31 eV for As on Ga (4−) and 0.15 eV for As on Ga (7−, spin 1/2). Far inside a band, a charge state that wasn't calculated can form first. So may one that the defect doesn't hold at the band's edge. Such a limit can therefore be too hopeful, by up to about 1 eV.", "The remaining notes are on the crystal's structure and ground state.", "In r²SCAN, a gap as narrow as this crystal's is often half the real one, or less."]}, "run_times": {"this_property": ["Our DFT code, r²SCAN single point (26 atoms, 20 k-points): 24 s on 4 vCPUs (AMD EPYC).", "Our DFT code, HSE06 single point with band energies (26 atoms, 24 k-points, bands at 2 k-points): 5.7 min on 32 vCPUs (AMD EPYC).", "Our DFT code, r²SCAN single point with band energies (26 atoms, 32 k-points, bands at 4 k-points): 29 s on 4 vCPUs (AMD EPYC).", "Our DFT code, r²SCAN DFPT permittivity and Born charges with their ground state (26 atoms, 12 k-points): 6.8 min on 16 vCPUs (AMD EPYC).", "Our DFT code, r²SCAN DFPT Γ-point phonons with their ground state (26 atoms, 12 k-points): 34 min on 16 vCPUs (AMD EPYC).", "pydefect, finite-size charge corrections, 274 runs: 2 to 3 s each on 4 vCPUs (AMD EPYC), summing to 11 min.", "Its runs, timed or not, include those on the perfect crystal, and any on an element, but not those behind its hull of competing phases."]}}